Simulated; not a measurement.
{"title": "Further dissociation, on bare TiN(100): first Hf(NMe₂)₄ dissociates at its bond to NMe₂; and in this step the fragment gives NMe₂ to the face", "sort": "further dissociation", "process": "Steps of this sort occur in chemical vapour and atomic layer deposition. These molecules and this surface are one of many combinations that were calculated for comparison, and need not be a working process.", "equation": "Hf(NMe₂)₃* → Hf(NMe₂)₂* + NMe₂*", "notation": "A star marks what is bound to the surface. NMe₂ is dimethylamido.", "surface": "bare TiN(100), carrying the product of Hf(NMe₂)₄ → Hf(NMe₂)₃* + NMe₂*. Its Hf atom is bonded to one N of the face's own", "molecules": ["Hf(NMe₂)₄, tetrakis(dimethylamido)hafnium (TDMAH)"], "series": [{"series": "on several surfaces: first Hf(NMe₂)₄ dissociates at its bond to NMe₂; and in this step the fragment gives NMe₂ to the face", "what_changes": "the surface", "here": "bare TiN(100)"}, {"series": "on bare TiN(100): first M(NMe₂)₄ dissociates at its bond to NMe₂; and in this step the fragment gives NMe₂ to the face", "what_changes": "the central atom M", "here": "Hf"}, {"series": "on bare TiN(100): first HfL₄ dissociates at its bond to L; and in this step the fragment gives L to the face", "what_changes": "the ligand L", "here": "NMe₂"}, {"series": "on bare TiN(100): Hf(NMe₂)₄ loses one NMe₂ after another, the first as it arrives from the gas", "what_changes": "the number of ligands already lost", "here": 1}], "method": {"slab": "The slab was cut from the bulk crystal, with 4 atomic layers. The lowest 2 are held at the bulk's places. The cell has r²SCAN+rVV10's own lattice constants. For this record DFT relaxed all but the 52 held atoms of the slab's 141 (HfTi₅₂C₈H₂₄N₅₆), in a periodic cell of 10.77 by 10.77 Å at 90° (1.16 nm²) that is 25 Å high.", "dft": "Plane-wave PAW DFT in our DFT code, with a cutoff of 510 eV (around which the plane waves fade out), a 3×3 mesh of k-points centred on Γ, Gaussian smearing of 0.2 eV and a dipole correction. Structures were converged on r²SCAN+rVV10's own forces, to 0.03 eV/Å unless a doubt says otherwise, by our optimiser, in which a learned potential only chooses the next point. Each energy is then a single point with a search for lower electronic states, magnetic ones included. The values in rev-vdW-DF2 and RPBE are such single points on r²SCAN+rVV10's structures, and not those methods' own minima or saddles. RPBE has no dispersion term, so can put a state that dispersion binds, as it does a large adsorbed molecule, far too high.", "search": "Paths were searched with the potential PET-MAD (PET-MAD-S 1.6, learned from r²SCAN without spin), with D3(BJ) added. From 9 choices of reacting atoms it relaxed 193 poses with the bonds half made, tried to climb from 36 of them to saddles, and drove the bonds from 20 other starts, and found 15 paths, repeats included. The choices were of these sorts: towards a Ti atom bonded to five N; towards a Ti atom bonded to six N. A second learned potential made 156 further searches for saddles. The path that is given began as the second potential's proposal. 7 of the lowest paths were then tried in DFT. The record gives one that runs downhill from the gas if there is one, and otherwise the lowest, preferring those without side reactions. Each saddle has a negative curvature in DFT, and was followed down on both sides. A lower path, or another reaction altogether, may exist.", "zero_point_terms": "They are harmonic, from the vibrations of 18 atoms at and around the reacting bonds, with all the others held. Each is for r²SCAN+rVV10's own states, and needn't suit a method whose value is between others.", "warnings": "The optimiser's points go through the program's interface for dynamics, which can warn of a trajectory's energy whenever the search jumps to an unrelated structure. A real change of electronic state at a given structure shows against its single point, and is then listed as a doubt."}, "known_errors": ["This sort of step hasn't been checked against measurements. Where 17 of our saddles' energies from the gas were set against experiments, mostly for small molecules on silicon and metals, r²SCAN+rVV10 was off by 0.38 eV on average (70% of their mean size), and too low in 16. On the same structures the error was 0.30 eV (55%) in rev-vdW-DF2, 0.28 eV (51%) in RPBE.", "In 97 random steps of this kind, searched with one potential, a second search with twice the tries found a path more than 0.1 eV lower, or one with no barrier, in 16, where barriers averaged 0.9 eV. Three slower ones hadn't ended, and neither search can find a mechanism that wasn't among its routes.", "On our structures, mostly of non-metals, VASP's single points repeated 133 of r²SCAN+rVV10's barriers to 0.008 eV on average (1% of their mean size), and 159 reaction energies to 0.012 eV (1%). A finer k-mesh moved such values by under 0.01 eV on average (under 1%), and by 0.17 eV at most.", "Reactions weren't tested so.", "Energies are electronic ones, extrapolated to no smearing, with no zero-point, thermal or entropy terms and no spin–orbit coupling. They hold for this slab and coverage, and the slab's size wasn't varied for this case."], "doubts": ["Some of these results are doubtful; see the notes after them."], "reacting_bonds": {"site_and_mechanism": "towards a Ti atom bonded to six N", "bonds_to_break": ["Hf105–N125"]}, "outcome": "One saddle was found on the path.", "values": [{"quantity": "barrier", "definition": "The energy of the saddle less that of the surface before the step.", "eV": {"r²SCAN+rVV10": 1.77, "rev-vdW-DF2": 1.71, "RPBE": 1.56}, "agreement": "The slab's 2 methods with dispersion span 0.06 eV, or 3% of r²SCAN+rVV10's value.", "zero_point_term_to_add_eV": {"r²SCAN+rVV10": -0.05}}, {"quantity": "reverse barrier, with further reactions", "definition": "The energy of the saddle less that of the path's end. It isn't that of the equation as written, since other bonds have changed too (in the path's end, Ti79–N125 parted).", "eV": {"r²SCAN+rVV10": 1.07, "rev-vdW-DF2": 0.92, "RPBE": 0.52}, "agreement": "The slab's 2 methods with dispersion span 0.15 eV, or 14% of r²SCAN+rVV10's value.", "zero_point_term_to_add_eV": {"r²SCAN+rVV10": -0.05}}, {"quantity": "reaction energy, with further reactions", "definition": "The energy of the path's end less that of the surface before the step. It's negative where the step releases energy. The product is the minimum in which this path ends, and may not be the lowest. It isn't that of the equation as written, since other bonds have changed too (in the path's end, Ti79–N125 parted).", "eV": {"r²SCAN+rVV10": 0.7, "rev-vdW-DF2": 0.79, "RPBE": 1.04}, "agreement": "The slab's 2 methods with dispersion agree on the sign, and span 0.09 eV, or 13% of r²SCAN+rVV10's value. RPBE, without dispersion, has the same sign as r²SCAN+rVV10.", "zero_point_term_to_add_eV": {"r²SCAN+rVV10": 0.0}}, {"quantity": "reaction energy to the lowest product found", "definition": "The same equation's energy, to the lowest product of a separate search over sites and conformers, which a learned potential proposed and DFT relaxed. No path to that product was calculated. Its route or site, before it relaxed: towards a Ti atom bonded to five N. In it Ti85 is bonded to N93, N98, N99, N97, N72 and N134; Hf105 is bonded to N107, N102, N125 and C108; N134 is bonded to C135, C133, Ti85 and Ti89.", "eV": null, "withheld_because": ["The path's own end lies far lower, and is the equation's product too, as its ligand only moved from one Ti to another."]}], "rate_constants": {"about": "log₁₀ of rates in s⁻¹ over one saddle at one site, by harmonic transition-state theory. Each takes its method's energies, and r²SCAN+rVV10's quantum vibrations of the atoms that the zero-point terms cover, with those under 50 cm⁻¹ raised to that. The spread is that of the methods with dispersion. It isn't the whole error, since tunnelling, other paths, anharmonic motion and the other atoms' entropy are left out. None is given where a barrier is too low for the theory, or from a molecule that the method binds by under 3kT. They haven't been checked against measurements, and aren't rates of growth or etching.", "tables": [{"of": "From the surface before the step over the saddle.", "rates": [{"celsius": 100, "log10_per_second": {"r²SCAN+rVV10": -10.3, "rev-vdW-DF2": -9.5, "RPBE": -7.4}, "spread_in_decades": 0.8}, {"celsius": 200, "log10_per_second": {"r²SCAN+rVV10": -5.3, "rev-vdW-DF2": -4.7, "RPBE": -3.1}, "spread_in_decades": 0.6}, {"celsius": 300, "log10_per_second": {"r²SCAN+rVV10": -2.1, "rev-vdW-DF2": -1.6, "RPBE": -0.2}, "spread_in_decades": 0.5}, {"celsius": 400, "log10_per_second": {"r²SCAN+rVV10": 0.2, "rev-vdW-DF2": 0.6, "RPBE": 1.8}, "spread_in_decades": 0.4}]}]}, "notes": ["rev-vdW-DF2's values are less sure, since the program warned of the surface before the step and the saddle (density in vacuum).", "RPBE's values are less sure, since the program warned of the surface before the step and the saddle (density in vacuum)."], "states": {"about": "All of these are r²SCAN+rVV10's, unless a key names another method. An atom's number is its place in the cell, and a bonded neighbour is any atom within about 1.3 times the sum of the covalent radii, which at a saddle can be a mere contact. Energies count from the surface before the step, with any arriving gas far away. An imaginary wavenumber is from DFT's curvature along a direction that the optimiser's model gave, so its size is a lower limit. A d band's centre is taken from 10 eV below the Fermi level to 5 eV above. The dipole is the whole cell's, and is positive where its positive end is on top.", "in_order": [{"state": "the surface before the step", "is": "a minimum", "energy_eV": 0.0, "lengths_Å": {"Hf105–N125": 2.12}, "bonded_neighbours_Å": {"Hf105": "N107 2.03, N102 2.06, N134 2.12, N125 2.12, C108 2.78", "N125": "C126 1.46, C124 1.47, Hf105 2.12, Ti79 2.39"}, "bader_charges_e": {"Hf105": 2.22, "N125": -1.28}, "work_function_eV": 2.25, "d_band_centres_from_the_fermi_level_eV": {"Hf105": 0.66}, "dipole_e_Å": 0.19}, {"state": "the path's start", "is": "a minimum", "energy_eV": 0.0, "lengths_Å": {"Hf105–N125": 2.12}}, {"state": "the saddle", "is": "a saddle", "energy_eV": 1.77, "lengths_Å": {"Hf105–N125": 3.42}, "imaginary_wavenumber_per_cm": 206, "bonded_neighbours_Å": {"Hf105": "N107 2.03, N102 2.07, N134 2.14, C108 2.78", "N125": "C126 1.45, C124 1.45, Ti79 2.20"}, "bader_charges_e": {"Hf105": 1.69, "N125": -1.21}, "work_function_eV": 2.73, "dipole_e_Å": -0.13}, {"state": "the path's end", "is": "a minimum", "energy_eV": 0.7, "lengths_Å": {"Hf105–N125": 4.88}, "bonded_neighbours_Å": {"Hf105": "N102 1.99, N107 2.17, N134 2.17", "N125": "C126 1.44, C124 1.44, Ti83 1.97"}, "bader_charges_e": {"Hf105": 1.41, "N125": -1.17}, "work_function_eV": 2.73, "dipole_e_Å": -0.14, "other_bonds_since_the_reactants": "Ti80–N107 and Ti83–N125 formed, and Ti79–N125 parted"}]}, "structures": {"about": "Positions in Å of the reacting groups and the atoms that hold them, with the vacuum along +z. The slab is periodic in its plane, so two bonded atoms may be printed a cell apart. The minima and saddles are r²SCAN+rVV10's.", "the path's start": "Ti79 9.17 -2.58 12.34; Ti83 11.63 -4.16 12.22; N102 8.68 -0.43 12.53; Hf105 8.45 -0.70 14.56; N107 9.27 0.62 15.87; C108 8.80 0.18 17.17; C124 10.66 -2.58 15.29; N125 9.31 -2.63 14.72; C126 8.66 -3.83 15.25; N134 6.34 -0.88 14.68", "the saddle": "Ti79 9.22 -2.59 12.46; Ti83 11.58 -4.13 12.32; N102 8.72 -0.44 12.46; Hf105 8.54 -0.13 14.50; N107 9.58 0.92 15.90; C108 9.04 0.48 17.17; C124 11.04 -2.43 15.24; N125 10.12 -3.16 14.38; C126 9.46 -4.15 15.21; N134 6.51 -0.79 14.66", "the path's end": "Ti79 9.14 -2.58 12.31; Ti83 11.64 -4.16 12.59; N102 8.70 -0.42 12.38; Hf105 8.69 -0.47 14.37; N107 10.75 0.12 14.70; C108 11.60 -0.94 15.27; C124 12.78 -3.97 15.42; N125 11.68 -4.33 14.55; C126 10.81 -5.25 15.25; N134 6.58 -0.84 14.70"}, "notes_on_the_results": {"doubts": ["The program warned of the electronic state or energy of the lowest product (density in vacuum).", "The program warned of the lowest product in rev-vdW-DF2 (density in vacuum).", "The program warned of the lowest product in RPBE (density in vacuum).", "By the path's end, Ti79–N125 parted too. The equation doesn't show that, and the energies include it.", "The program warned of the electronic state or energy of the surface before the step (density in vacuum).", "The program warned of the electronic state or energy of the path's start (density in vacuum).", "The program warned of the electronic state or energy of the saddle (density in vacuum)."]}, "run_times": ["search for the lowest product with the learned potential PET-MAD and D3(BJ), 2 runs (141 atoms): 621 to 688 s each on 16 vCPUs (Intel Xeon).", "first guesses at the step's saddles with the learned potential PET-MAD and D3(BJ), 2 runs (141 atoms): 488 to 513 s each on 16 vCPUs (Intel Xeon).", "relaxations with a learned potential, and not DFT, 2 runs (141 atoms): 36 to 86 s each on one shared H100.", "checks of the proposed structures with the learned potential PET-MAD and D3(BJ), 3 runs (141 atoms): 32 to 140 s each on 8 vCPUs (AMD EPYC, Intel Xeon).", "r²SCAN+rVV10 relaxation in our DFT code, with the learned potential PET-MAD choosing the steps, 10 runs (104 to 141 atoms): 171 to 801 s each on 16 vCPUs (AMD EPYC, Intel Xeon).", "r²SCAN+rVV10 single point in our DFT code, with a search for lower electronic states, 13 runs (104 to 141 atoms): 839 to 3,627 s each on 16 vCPUs (AMD EPYC, Intel Xeon).", "r²SCAN+rVV10 relaxation of a molecule in our DFT code, with the learned potential PET-MAD choosing the steps (37 atoms): 147 s on 16 vCPUs (AMD EPYC).", "r²SCAN+rVV10 single point of a molecule in our DFT code, with a search for lower electronic states (37 atoms): 45 s on 16 vCPUs (AMD EPYC).", "search for the step's paths with the learned potential PET-MAD and D3(BJ) (141 atoms): 6,287 s on 16 vCPUs (Intel Xeon).", "searches for saddles and their ends with a learned potential, and not DFT, 3 runs (141 atoms): 22 to 604 s each on one shared H100.", "turning groups about their bonds, with no energies: 2 s on 4 vCPUs (AMD EPYC).", "r²SCAN+rVV10 search for saddles and their ends in our DFT code, with the learned potential PET-MAD choosing the steps (141 atoms): 8,585 s on 16 vCPUs (Intel Xeon).", "rev-vdW-DF2 single point in our DFT code, with a search for lower electronic states, 2 runs (141 atoms): 565 to 697 s each on 16 vCPUs (Intel Xeon).", "RPBE single point in our DFT code, with a search for lower electronic states, 2 runs (141 atoms): 461 to 738 s each on 16 vCPUs (AMD EPYC, Intel Xeon).", "rev-vdW-DF2 single points on 2 structures in our DFT code, with a search for lower electronic states (141 atoms): 1,582 s on 16 vCPUs (Intel Xeon).", "RPBE single points on 2 structures in our DFT code, with a search for lower electronic states (141 atoms): 744 s on 16 vCPUs (AMD EPYC).", "r²SCAN+rVV10 force constants by finite differences in our DFT code, 3 runs (141 atoms): 4,758 to 8,258 s each on 16 vCPUs (Intel Xeon)."]}